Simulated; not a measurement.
{"formula": "Ca5Al2Sn5", "space_group": "C2/m", "property": "Bader charges", "method": {"name": "r²SCAN, with Bader's analysis of the density", "program": "our DFT code", "known_error": "In our tests on over 100 crystals, our DFT code's and VASP's mean charges of an element differed by 0.01 e in the median, and by about 0.3 e at most, in perchlorates, where our DFT code's match a calculation with all the electrons."}, "notes": ["Sites are numbered by element in the order of the structure's list, and are given only where an element's atoms differ by 0.05 e or more.", "A Bader charge is not an oxidation state: in a salt it's usually smaller, and in an alloy it also counts how the atoms share the space.", "Our own script averages the atoms' charges, and gives any maximum of the density on a bond between two like atoms of a non-metal or metalloid to those atoms.", "Electrons between the atoms, as in an electride, count as an atom's unless the density has a maximum there.", "The values leave out spin–orbit coupling."], "caution": "The crystal's structure or ground state is in some doubt; see the notes after the results.", "structure": {"cell": {"a": 16.286, "b": 4.746, "c": 11.074, "beta": 130.02}, "sites": [["Ca", "2a", 0, 0, 0], ["Ca", "4i", 0.0887, 0, 0.4123], ["Ca", "4i", 0.1934, 0, 0.8208], ["Al", "4i", 0.349, 0, 0.6974], ["Sn", "2d", 0, 0.5, 0.5], ["Sn", "4i", 0.2553, 0, 0.3387], ["Sn", "4i", 0.4365, 0, 0.1471]], "relaxed_in": "r²SCAN", "starting_structure": "a calculated one from the Alexandria database"}, "values": {"mean_charges_e": {"Ca": 1.34, "Al": 0.57, "Sn": -1.56}, "charges_of_unlike_sites_e": {"Ca1": 1.39, "Ca2": 1.29, "Ca3": 1.36, "Sn1": -0.89, "Sn2": -1.63, "Sn3": -1.84}, "mean_basin_volumes_Å3": {"Ca": 15.5, "Al": 18.4, "Sn": 42.7}}, "ground_state": {"method": "r²SCAN", "program": "our DFT code", "energy_above_hull_meV_per_atom": 73, "magnetic_order": "none"}, "notes_on_the_results": {"notes": ["The remaining notes are on the crystal's structure and ground state.", "The crystal's relaxation moved far from the starting structure."]}, "run_times": {"this_property": ["Our DFT code, r²SCAN single point with Bader charges (12 atoms, 300 k-points): 16 s on 16 vCPUs (AMD EPYC)."]}}